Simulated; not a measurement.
{"formula": "MgHg2CdTe4", "space_group": "I-42m", "property": "point defect", "of": {"defect": "Al on Mg's site"}, "method": {"name": "HSE06 supercell at one k-point, with the atoms held where r²SCAN+rVV10 left them after a search in PBEsol, and corrected for its size", "program": "VASP 6.6.1, with our DFT code for the band gap and the permittivities, and pydefect 0.10.1 for the correction", "known_error": "Twenty donors' levels were 0.13 eV from measured ones on average, but the eight deeper than 0.1 eV were 0.3 off and the worst 1.2."}, "notes": ["Charges from +1 to −1 were calculated, in a supercell of 48 atoms whose images lie 12.2 Å apart. There, at one mean-value k-point, away from Γ, VASP relaxed ten defect structures with PBEsol, and then, with r²SCAN+rVV10, the best at each charge that the defect held. A relaxation stops, often at its first step in the second functional, once it is predicted to gain under 4 meV more in the first or 8 meV in the second, and that gain is counted. One that runs out of steps may have up to 50 meV left. The size correction (after Kumagai and Oba) uses a static permittivity of 13.0 to 15.5 by axis.", "Only the nearest neighbours are listed, so longer bonds may be left out.", "A shallow level's depth isn't the hybrid's own, since the model takes its mass and permittivity from the study in r²SCAN.", "The remaining notes are on the crystal's structure and ground state.", "The ground state's two gaps alone don't show whether spin–orbit coupling has inverted the bands.", "Without spin–orbit coupling, a narrow gap in r²SCAN+rVV10 of a compound of Sb, Te, Hg or Tl can be too wide as well as too narrow.", "With spin–orbit coupling a gap in r²SCAN+rVV10 is usually too narrow, unless the bands are inverted, so it needn't be nearer the real one than the gap without."], "caution": "Some of these results are doubtful; see the notes after them.", "values": {"host_band_gap_eV": 1.11, "stable_charges": [1, 0], "transition_levels": [{"charges": "+1/0", "above_valence_band_eV": 1.11, "below_conduction_band_eV": 0.0, "kind": "shallow donor"}]}, "structure": {"cell": {"a": 6.513, "c": 12.954}, "sites": [["Mg", "2a", 0, 0, 0], ["Hg", "4d", 0, 0.5, 0.25], ["Cd", "2b", 0, 0, 0.5], ["Te", "8i", 0.2475, 0.2475, 0.1231]], "relaxed_in": "r²SCAN+rVV10", "starting_structure": "a calculated one from the Alexandria database"}, "ground_state": {"method": "r²SCAN+rVV10", "program": "our DFT code", "energy_above_hull_meV_per_atom": 11, "magnetic_order": "none"}, "notes_on_the_results": {"notes": ["VASP then ran HSE06 on two of the defect's structures and on the perfect cell, with the atoms held. Those are the states that were stable in r²SCAN or might become so, and the hybrid hasn't tested any other charge. The valence-band top is the perfect cell's highest level, moved by r²SCAN's step from its k-point to the true top, and the gap of 1.1 eV is HSE06's by our DFT code. These values leave out spin–orbit coupling, which narrows the ground state's gap by 0.24 eV.", "As the Fermi level rises through the gap, the defect's charge goes from +1 to 0. (+1/0) is shallow: no deeper state of its electron was found, and a hydrogen-like model with a calculated band mass of 0.093 free-electron masses binds it by under 0.01 eV. No negative state was found to be stable in the gap.", "Counting from the valence-band top, the study from r²SCAN+rVV10's energies, in the same gap, has (+1/0) shallow, under 0.01 eV from the conduction-band bottom by a hydrogen-like model.", "At a charge of +1, it has 4 Te at 2.65 Å, where Mg had 4 Te at 2.78 Å.", "In HSE06 some of the charge is in a band at a charge of 0, so that state is left out.", "At a charge of −1 the extra electrons spread widely from each of the search's usual starting structures that settled in PBEsol, whose conduction band lies too low. So three distorted starting structures were relaxed again at a k-point where that band lies 0.48 eV higher. The lowest structure that kept those electrons localised was relaxed in r²SCAN+rVV10 at the usual k-point, and kept them there too.", "These further numbers aren't settled. A state at a charge of 0 isn't counted, since some of the charge is in a band. If it is counted, then by HSE06's own states, at +1 and 0, (+1/0) lies 0.69 eV inside the conduction band. The energy of so spread an electron depends on the cell. At its one k-point, the perfect crystal's lowest empty level lies 0.97 eV above the conduction-band bottom, and the electron gains up to 0.08 eV by exchange with itself."]}, "run_times": {"this_property": ["Our DFT code, r²SCAN single point, 2 runs (8 atoms): 9 s (32 k-points) and 15 s (147 k-points) on 4 vCPUs (AMD EPYC).", "Our DFT code, r²SCAN single point with band energies, 3 runs (8 atoms, 75 k-points): from 11 s (bands at 3 k-points) to 27 s (bands at 61 k-points) on 4 vCPUs (AMD EPYC), summing to 50 s.", "Our DFT code, HSE06 single point (8 atoms, 75 k-points): 44 s on 16 vCPUs (AMD EPYC).", "Our DFT code, r²SCAN DFPT Γ-point phonons, permittivity and Born charges with their ground state (8 atoms, 147 k-points, further k-points of its own for the field's response): 89 s on 16 vCPUs (AMD EPYC).", "pydefect, finite-size charge corrections, 11 runs: 2 to 3 s each on 4 vCPUs, summing to 26 s.", "Its runs, timed or not, include those on the perfect crystal, and the semilocal search for the defect's structures."]}}